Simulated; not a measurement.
{"formula": "CdGa4P4S", "space_group": "R3m", "property": "Seebeck coefficient against doping and temperature", "of": {"carriers": "electrons"}, "method": {"name": "Boltzmann equation at a constant relaxation time, on HSE06's bands with spin–orbit coupling, as our own script fitted them to its levels and r²SCAN's", "program": "The DFT code and BoltzTraP2 26.3.1", "known_error": "In our only tests with gaps over 1 eV in r²SCAN, on three oxides and TiCoSb, whose gaps reach 2.2 eV, it fell short of all 14 measured coefficients, typically by a third. Our checks add no k-points between the lines that a note describes, so a value can occasionally be off by several times what they show, above all where many bands cross near an edge, as in a supercell."}, "notes": ["Each mass is that of one parabolic band with as many electrons and the same conductivity or Seebeck coefficient.", "The values without an axis are for grains of all orientations side by side.", "While one sign of carrier conducts, the coefficient depends on how the relaxation time changes with energy, and not on its length. The second set of values has scattering in proportion to the density of states, which in doped crystals missed measurements by more, nearly always falling short, and sometimes had the wrong sign.", "The highest power factor is sought among the dopings of 10¹⁷ to 10²¹ per cm³ that give the coefficient the carriers' own sign, and leave the Fermi level within 0.5 eV of the gap.", "Doping only moves the Fermi level in the static crystal's bands, which is crude at 10²¹ per cm³. Phonon drag and polarons are left out, and whether the crystal can be so doped or so heated isn't calculated.", "The remaining notes are on the crystal's structure and ground state.", "The gap in r²SCAN is typically 20 to 30% too narrow, by our tests."], "structure": {"cell": {"a": 3.885, "c": 48.454}, "sites": [["Cd", "3a", 0, 0, 0], ["Ga", "3a", 0, 0, 0.1969], ["Ga", "3a", 0, 0, 0.4007], ["Ga", "3a", 0, 0, 0.5947], ["Ga", "3a", 0, 0, 0.7988], ["P", "3a", 0, 0, 0.0516], ["P", "3a", 0, 0, 0.2459], ["P", "3a", 0, 0, 0.4497], ["P", "3a", 0, 0, 0.8478], ["S", "3a", 0, 0, 0.6421]], "relaxed_in": "r²SCAN", "starting_structure": "a calculated one, made by putting other elements into a structure from the Materials Project or the Crystallography Open Database and relaxing it with the learned potential PET-OMat"}, "values": {"net_doping_per_cm3": [1e+18, 1e+19, 1e+20, 1e+21], "seebeck_coefficient_microvolt_per_K": {"300 K": [-554, -358, -174, -40], "600 K": [-640, -442, -247, -82], "900 K": [-688, -490, -294, -119]}, "seebeck_coefficient_with_scattering_by_density_of_states_microvolt_per_K": {"300 K": [-499, -304, -137, -19], "600 K": [-600, -402, -213, -49], "900 K": [-648, -450, -254, -77]}, "seebeck_coefficient_by_axis_microvolt_per_K": {"a": {"300 K": [-559, -362, -178, -39], "600 K": [-643, -445, -250, -81], "900 K": [-690, -491, -295, -117]}, "c": {"300 K": [-535, -338, -154, -48], "600 K": [-623, -425, -233, -91], "900 K": [-682, -484, -290, -130]}}, "conductivity_over_relaxation_time_1e18_per_ohm_m_s": {"300 K": [0.083, 0.83, 7.9, 68], "600 K": [0.076, 0.76, 7.5, 66], "900 K": [0.072, 0.71, 7.1, 64]}, "conductivity_over_relaxation_time_by_axis_1e18_per_ohm_m_s": {"a": {"300 K": [0.1, 1.0, 10, 89], "600 K": [0.097, 0.97, 9.6, 86], "900 K": [0.092, 0.92, 9.1, 83]}, "c": {"300 K": [0.044, 0.43, 3.9, 26], "600 K": [0.034, 0.34, 3.2, 26], "900 K": [0.03, 0.3, 3.0, 27]}}, "fermi_level_above_the_conduction_band_bottom_eV": {"300 K": [-0.1, -0.04, 0.04, 0.22], "600 K": [-0.26, -0.14, -0.01, 0.21], "900 K": [-0.44, -0.26, -0.07, 0.19]}, "conductivity_mass_in_electron_masses": {"300 K": [0.34, 0.34, 0.36, 0.41], "600 K": [0.37, 0.37, 0.38, 0.42], "900 K": [0.39, 0.39, 0.4, 0.44]}, "seebeck_mass_in_electron_masses": {"300 K": [1.6, 1.6, 1.6, 1.3], "600 K": [1.6, 1.6, 1.5, 1.4], "900 K": [1.5, 1.5, 1.5, 1.5]}, "highest_power_factor_over_relaxation_time_1e10_W_per_m_K2_s": {"300 K": 25, "600 K": 56, "900 K": 93}, "doping_at_that_power_factor_per_cm3": {"300 K": 2e+20, "600 K": 3e+20, "900 K": 6e+20}, "seebeck_coefficient_at_that_power_factor_microvolt_per_K": {"300 K": -142, "600 K": -159, "900 K": -149}, "gap_of_these_bands_eV": 2.33}, "ground_state": {"method": "r²SCAN", "program": "dft", "energy_above_hull_meV_per_atom": 21, "magnetic_order": "none"}, "notes_on_the_results": {"notes": ["The bands are r²SCAN's, corrected by a fit to HSE06's own levels at 35 k-points. Near the edges the fit misses a point that is left out of it by about 5 meV, on average.", "The bands have a gap of 2.33 eV, against a gap of 1.88 eV in r²SCAN with spin–orbit coupling.", "The sums count the calculated bands' states within 1.2 eV of the band edges, with BoltzTraP2's limit on the Fermi function's argument (fd._FD_XMAX) set to 60. For the second set, our script finds the mean squared velocity at each energy in bins of 0.005 meV, on up to eight randomly shifted k-meshes.", "BoltzTraP2 interpolated the bands from 1,022 k-points that symmetry leaves distinct, and misses further points near the edges by about 1 meV. The crystal's lattice planes lie up to 16.2 Å apart, so each k-point near a band edge was put on a line of 16 across the zone, at right angles to those planes. As a check, the sums were repeated with lines of half as many, and with a Fourier series that is smoother from one line to the next, each time with other random shifts. That changes the given tables of Seebeck coefficients and conductivities by 1% or less, with a coefficient's size taken as at least 86 μV/K and at most 500."]}, "run_times": {"this_property": ["r²SCAN+SOC single point with band energies, 13 runs (10 atoms, 49 k-points): from 10 s (bands at 9 k-points) to 1.7 min (bands at 140 k-points) on 16 vCPUs, summing to 10 min.", "r²SCAN+SOC single point with band energies (10 atoms, 49 k-points, bands at 5 k-points): 20 s on 4 vCPUs (AMD EPYC).", "Gaussian-process model of a hybrid's correction to the bands, 3 runs: 1 to 2 s each on 4 vCPUs (AMD EPYC), summing to 5 s.", "HSE06+SOC single point with band energies, 2 runs (10 atoms, 25 k-points, light settings): 2.6 min (bands at 12 k-points) and 4.0 min (bands at 18 k-points) on 16 vCPUs (AMD EPYC).", "BoltzTraP2, band interpolation and Boltzmann transport, 3 runs (10 atoms, 30 bands): from 61 s (1,022 irreducible k-points) to 68 s (558 irreducible k-points) on 4 vCPUs (Intel Xeon), summing to 3.2 min.", "Together these used 4.7 vCPU-hours."]}}